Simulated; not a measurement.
{"fragment": "SiBrI2", "formula": "SiBrI2", "face": "TiSi(210)", "about": "Part of a network of reactions for the thermal atomic layer deposition of TiSi on itself. The slab was cut from the crystal at rev-vdW-DF2's lattice (a = 6.520, b = 3.632, c = 4.994 Å), and is 8.2 Å thick, with its lowest 56% of atoms held and Si outermost. In rev-vdW-DF2 it had the lowest surface energy of 38 endings of 9 low-index faces that aren't polar, each in its smallest cell, at chemical potentials midway between those of the film's equilibria with its two neighbouring solids. In rev-vdW-DF2's tests of this slab with Cl, CO and an adatom, a finer k-mesh than the energies' moved an energy of adsorption by up to 0.005 eV (0.3%), a wider cell (where the site was the same) by 0.006 eV (0.4%), and more held layers by 0.03 eV (1.6%), where the percentages are of those energies' mean size.", "method": "Plane-wave PAW DFT. rev-vdW-DF2 made the structures and vibrations, from starts that learned potentials proposed, and r²SCAN+rVV10, optB88-vdW and RPBE are single points on those structures. optB88-vdW is close kin to rev-vdW-DF2, so their agreement shows little, and RPBE has no dispersion, so it binds large fragments too weakly. A star marks what is adsorbed. Each fragment is alone in its cell on a clean face, where a film that grows is crowded and rough. Energies are electronic, with no zero-point energy unless they say so. The slab is Ti32Si32, with its lowest 36 atoms held, in a cell of 0.97 nm² by 25 Å, with a dipole correction. Its k-mesh is 2×2 shifted for structures and 3×3 shifted for energies, which are extrapolated from a Gaussian smearing of 0.2 eV. Each energy had a search for lower electronic states. rev-vdW-DF2's also tested for a magnet, and the other methods have spin only where it found one. Free molecules and solids were relaxed in rev-vdW-DF2 too, in cells and meshes of their own, and each method has one cutoff for them and the slab. Atoms count as bonded within 1.22 times the sum of their covalent radii plus 0.1 Å, and hollows of different stacking aren't told apart. Wavenumbers are with the slab held still, so by the reduced mass the stretch of a bond to one of its atoms is too low, by up to about half where that atom is much the lighter.", "search": "The learned potential PET-MAD relaxed 112 starts, which were made by docking it at random sites. It then tried 64 changes to the lowest. Another learned potential relaxed 144 more starts. DFT relaxed 4 of the proposed structures.", "known_errors": ["Against 9 binding energies of H, O and small molecules on Ru, Rh and Ir, derived from measurements, the mean absolute error was 0.33 eV (29% of the mean size) in rev-vdW-DF2, 0.49 (43%) in r²SCAN+rVV10, 0.33 (29%) in optB88-vdW and 0.29 (25%) in RPBE. In rev-vdW-DF2, all of them were too strong. RPBE's error is mostly that of NH₃ and two alkanes, which it binds too weakly or not at all. In rev-vdW-DF2, 7 differences between them of over 0.2 eV (0.61 on average) were 25% off, and 100% had the right sign. So rev-vdW-DF2 missed our pass mark (0.2 eV and 25%, with differences under 50% off and 85% right in sign). Trends between faces are barely tested. No measured case had a halogen, a precursor or a large ligand, or was on Mo or a compound.", "A random 75 early fragments were searched again, about three times as hard and from another seed. In rev-vdW-DF2 that found a state over 0.1 eV lower (3% of a mean formation energy) in 6 of them, by at most 0.8 eV. The larger ones among them had had about 50 to 65 starts on PET-MAD, where later ones have 112."], "first_starts_that_became_something_else_on_PET-MAD": {"SiBrI* + I*": 46, "SiI2* + Br*": 5, "SiBr* + 2 I*": 3, "SiI* + Br* + I*": 2, "others": 1}, "formation_energy_eV": {"reaction": "HBr(g) + SiH4(g) + 2 HI(g) → SiBrI2* + 3.5 H2(g)", "rev-vdW-DF2": -4.38, "r²SCAN+rVV10": -4.32, "optB88-vdW": -4.45, "RPBE": -2.85, "range": "1.60 eV, 40% of their mean size (0.13 eV without RPBE)", "signs": "agree"}, "in_rev-vdW-DF2": {"bonded": "Si to 1 Ti; I to 1 Ti (×2)", "bonds_to_the_slab_Å": {"Si2–Ti(s)": [2.5], "I3–Ti(s)": [2.85], "I4–Ti(s)": [2.87]}, "own_bonds_Å": {"Br1–Si2": 2.29, "Si2–I3": 2.71, "Si2–I4": 2.73}, "bader_charge_e": -0.69, "bader_charges_e": {"Br1": -0.63, "Si2": 0.77, "I3": -0.41, "I4": -0.41}, "work_function_eV": {"clean": 4.59, "with_it": 4.97}, "d_band_centre_of_the_bonded_atoms_when_clean_eV": 1.03, "largest_move_of_a_slab_atom_Å": 0.18, "wavenumbers_cm-1": "25 31 36 56 72 76 90 92 108 186 245 374", "poses_and_their_eV_above_it_on_the_structures_mesh": [["Si to 1 Ti; I to 1 Ti (×2)", 0.0], ["Br to 1 Ti; Si to 1 Ti; I to 1 Ti", 0.04], ["Br to 1 Ti; Si to 1 Si; I to 2 Ti; I to 1 Ti", 0.38]], "structure_Å": "Br1 0.00 0.00 3.22; Si2 -1.45 -0.82 1.64; I3 -3.84 0.09 2.55; I4 -1.87 -3.35 2.57; Ti(s) -1.15 -0.64 -0.83; Ti(s) -4.02 0.62 -0.24; Ti(s) -1.76 -3.80 -0.26"}, "doubts": ["Some of these results are doubtful; see the notes after them."], "notes_on_the_results": {"doubts": ["In DFT 1 of its 4 starts didn't stay whole, and the lowest of those became SiBrI* + I*, so this minimum may be a high and short-lived one, whose energy is no guide to how strongly the face binds it."]}, "run_times": ["a search for a fragment's poses with the learned potential PET-MAD (68 atoms): 460 s on 16 vCPUs (Intel Xeon).", "relaxations with a learned potential, and not DFT (68 atoms): 14 s on one shared H100.", "rev-vdW-DF2 relaxation of a slab, 5 runs (64 to 68 atoms): 47 to 136 s each on 16 vCPUs (AMD EPYC, Intel Xeon).", "rev-vdW-DF2 single point on a slab, with a search for lower electronic states, 4 runs (64 to 68 atoms): 60 to 234 s each on 16 vCPUs (AMD EPYC, Intel Xeon).", "r²SCAN+rVV10 single point on a slab, with a search for lower electronic states, 2 runs (64 to 68 atoms): 170 to 346 s each on 16 vCPUs (Intel Xeon).", "optB88-vdW single point on a slab, with a search for lower electronic states, 2 runs (64 to 68 atoms): 28 to 72 s each on 16 vCPUs (AMD EPYC, Intel Xeon).", "RPBE single point on a slab, with a search for lower electronic states, 2 runs (64 to 68 atoms): 23 to 32 s each on 16 vCPUs (AMD EPYC, Intel Xeon).", "rev-vdW-DF2 force constants of an adsorbate by finite differences in the DFT code (68 atoms): 486 s on 16 vCPUs (Intel Xeon)."]}